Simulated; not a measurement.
{"formula": "EuCd(OH)2Cl2", "space_group": "P3m1", "property": "band gap", "method": {"name": "HSE06, without phonons or spin–orbit coupling", "program": "our DFT code", "known_error": "In our tests on three rock-salt chalcogenides of divalent europium, HSE06's gap was 1 to 1.5 eV narrower than the measured one, and we have no test on its other compounds."}, "notes": ["The least direct gap is taken within one spin.", "With divalent europium this gap depends on the code: VASP's is usually about 0.3 eV narrower than our DFT code's.", "HSE06's band edges were sought on its k-mesh, at points where the ground state's bands lie at or near their edges, and where its own levels pointed to a narrower gap. So a place that symmetry doesn't fix is usually taken from those bands, and is only rough.", "HSE06 with spin–orbit coupling isn't set up here for magnets.", "Coordinates of k are in the reciprocal axes of the conventional cell.", "The remaining notes are on the crystal's structure and ground state.", "r²SCAN can make the volume of a compound of divalent Eu 5% too small.", "r²SCAN can choose the wrong magnetic order in a metal."], "caution": "The crystal's structure or ground state is in some doubt; see the notes after the results.", "values": {"band_gap_eV": 0.42, "gap_type": "between opposite spins", "valence_top_at": "near k = (0.33, 0.33, 0.33)", "conduction_bottom_at": "Γ", "least_direct_gap_eV": 0.67, "least_direct_gap_at": "Γ", "band_gap_with_spin_orbit_eV": null}, "structure": {"cell": {"a": 3.919, "c": 9.91}, "sites": [["Eu", "1a", 0, 0, 0], ["Cd", "1b", "1/3", "2/3", 0.4906], ["O", "1c", "2/3", "1/3", 0.0768], ["O", "1c", "2/3", "1/3", 0.5502], ["H", "1c", "2/3", "1/3", 0.1745], ["H", "1c", "2/3", "1/3", 0.648], ["Cl", "1a", 0, 0, 0.3153], ["Cl", "1b", "1/3", "2/3", 0.8097]], "relaxed_in": "r²SCAN", "starting_structure": "a calculated one from the Open Quantum Materials Database"}, "ground_state": {"method": "r²SCAN", "program": "our DFT code", "energy_above_hull_meV_per_atom": 24, "band_gap_eV": 0.0, "magnetic_order": "ferromagnetic", "kind_of_order_is_decided_in_this_method": false}, "notes_on_the_results": {"notes": ["The valence top is in the majority spin, and the conduction bottom in the other.", "The remaining notes are on the crystal's structure and ground state.", "Going by its formulas, the lowest mixture of competing phases holds more trivalent Eu than the crystal does. r²SCAN binds that ion too weakly, and so puts the crystal too low against that mixture.", "The magnetic order is undecided, since the lowest states are too close to rank with confidence.", "r²SCAN puts europium's filled 4f states too high, which often closes a gap, and then makes its magnetic order unreliable. In that functional the crystal's electrons nearly fill whole bands, so the real one may well be a semiconductor."]}, "run_times": {"this_property": ["Our DFT code, HSE06 single point with band energies, 3 runs (8 atoms, 144 k-points, spin-polarised): from 29 s to 82 s (both of those: bands at 4 k-points) on 16 vCPUs, summing to 2.4 min.", "Our DFT code, PBEsol+U single point, 2 runs (8 atoms, 30 k-points, spin-polarised): 8 to 9 s each on 4 vCPUs (Intel Xeon).", "Our DFT code, PBEsol+U search for the lowest filling of the orbitals (8 atoms, 30 k-points, spin-polarised, light settings): 21 s on 4 vCPUs (Intel Xeon).", "Together these used 41 vCPU-minutes."]}}